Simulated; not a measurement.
{"property": "capture of carriers at a defect's level", "host": "monoclinic HfO₂", "formula": "HfO2", "space_group": "P2_1/c", "defect": "Sc on a site of Hf next to Sn on a site of Hf", "symbol": "Sc_Hf–Sn_Hf", "level": "(-2/-3)", "series": ["Capture at the levels of Sc_Hf–Sn_Hf in monoclinic HfO₂", "Capture at the (-2/-3) level of Sc_Hf in monoclinic HfO₂, alone and with a neighbouring defect", "Capture at the (-2/-3) level of Sn_Hf in monoclinic HfO₂, alone and with a neighbouring defect"], "method": "Every value is calculated by DFT, and not measured, in our plane-wave PAW DFT code. Each is under its method's name: the screened hybrid HSE06; DD-r²SCAN, which is r²SCAN with a share of 1/ε∞ = 0.22 of unscreened exact exchange; the middle-range hybrid HISS; or plain r²SCAN, whose gap is too narrow. The cell has 144 sites, on r²SCAN's lattice, with one mean-value k-point and smooth cutoffs centred on 510 eV (HSE06 and HISS) and 540 eV (DD-r²SCAN and r²SCAN). Each charge's start came from a search of many sites, shapes and spins in r²SCAN and HSE06, on an earlier build. HSE06 relaxed those starts. To find two states that a downhill path joins, one charge's structure is then given the other charge and relaxed. Each method relaxed both states at those spins, and followed each along the line through the minima, with closed shells kept unpolarised. Lower electronic states were searched for at both minima's structures, and not at the other points. The points take a looser SCF tolerance than the default, which moved a test's energy by under 0.2 meV. Where the carrier leaves its orbital on the defect, the difference of the two curves is extended as a straight line. Levels have Kumagai and Oba's correction (Phys. Rev. B 89, 195205), and count from that method's own band edges. The ions beyond the cell are added, as a second vibration that a point charge displaces, to the relaxation energies, Huang–Rhys factors, light, barriers and cross-sections. Cross-sections follow Alkauskas, Yan and Van de Walle (Phys. Rev. B 90, 075202), on each method's anharmonic curves. All take HSE06's electron–phonon coupling with the bands within 26 meV of the edge, uncorrected for the cell's charge, and a point charge's Sommerfeld factor at HSE06's harmonic mean mass. That analysis is by our own code. There is no spin–orbit coupling, dispersion term, vibrational entropy or narrowing of the gap by vibrations.", "lab_check": {"result": "This kind missed most of the marks that were set before it was compared with measurements. Only its levels passed. The figures are HSE06's, mostly for Si, Ge and GaN, and no gate oxide or silicon nitride was checked.", "levels": "Passed in HSE06 and DD-r²SCAN, and missed in the other two. 55 of 57 were found, and missed by 0.13 eV on average (10% of the gap), and by up to 0.67. DD-r²SCAN's missed by 0.13, HISS's by 0.18 and r²SCAN's by 0.28. Differences within a host missed by 0.14 eV, which is 90% of their mean size, though those over 0.2 eV had the right sign in 93% of pairs. The only three in oxides (Ga₂O₃ and ZnO) were all about 0.4 eV too shallow (34 to 71% of their depth). HSE06's gaps of GaN and AlN are 8% too narrow, and the other hybrids' 5 to 16% too wide. Oxides' gaps may be further off.", "relaxation_energies": "Missed. 20 were too large by 0.17 eV on average (53% of the measured mean), as an offset and not a factor, and the other hybrids' were larger still. In GaN about 0.07 eV of that comes from how the measured ones are defined. Changes within a host were good to 28%, and those over 0.1 eV had the right sign in 96% of pairs. Ten phonon energies were 37% too low, largely as they leave out the ions beyond the cell.", "light": "Missed. All 16 energies were too low, by 0.45 eV on average (17%; DD-r²SCAN's missed by 12% and HISS's by 11%) and by up to 1.3 in ZnO, though changes over 0.2 eV within a host all had the right sign. Ten widths in GaN were within 11% on average, but their order was unreliable.", "cross_sections": "Missed badly. 30 of 44 got a value. The 16 that release under three times their relaxation energy were off by a median factor of 10, and by up to 10⁵. The other 14 were off by a median factor of about 6,000, and by up to 10¹⁰ or more, nearly all too low, as were all 7 at attractive centres.", "barriers": "Missed. The cross-sections' own had a value for only 11, which missed by 0.02 eV on average, or as much as their size. Of the 16 classical barriers on the curves, 8 were under 0.1 eV, and the rest were 0.12 to 2.3 eV. So a high barrier or a small cross-section here doesn't show that the real capture is slow."}, "known_error": "A random sample, of 69 levels of 25 defects, was repeated in HSE06 in a cell about twice as large, at one k-point. In gaps over 2 eV the levels moved by 0.3% of the gap on average, the relaxation energies by 1.5% of their mean and the barriers by 5% of theirs. In narrower gaps those were 1.3%, 7% and 27%, the last mostly in a few cases. Cross-sections typically moved under twofold, but at worst by over 10⁵ (in Ge). By the later, fuller set of those repeats, about one in nine distances between the minima, and one in seven Huang–Rhys factors, moved by 10% or more. Searching 26 crossings in all coordinates changed their barriers by about 20% of their mean, and lowered 5 by over 0.1 eV. In a small cell, VASP's HSE06 repeated 172 sums of the two relaxation energies to 0.3% of their mean in the wider gaps, and to 0.5% in the narrower. In one more it ended in another electronic state, and was 55% higher. A barrier that rests on an extended curve is rough. Searching 61 defects again, with three times the random moves, found a lower state at 7 of their 183 stable charges (4%).", "definitions": "Q is the mass-weighted distance along the straight line from the higher charge's minimum (x = 0) to the lower's (x = 1). A charge's relaxation energy is its energy at the other's structure above its own minimum. Its phonon energy is from the cell's curvature along Q about that minimum, and its Huang–Rhys factor counts the phonons in its relaxation. A barrier on the curves is the least classical energy at which the two states meet, with the carrier at its band's edge. Tunnelling or a crossing off the line can make a real activation energy far lower, and a repulsive centre's field adds to it. Marcus's is (released − λ)²/4λ, for the mean relaxation energy λ, where the two are within twofold. A capture is inverted if it releases more than the final charge's relaxation energy. Light's energies are vertical ones, between the level and that band's edge. They're given where they lie in the gap and both charges keep the carrier on the defect, and don't show that it glows. A width is at half height, for a Gaussian. It takes one vibration along the line for all those in the cell, and so is narrower than they would give wherever soft and stiff ones both take part. A cross-section is for direct capture by many phonons alone, into one final structure, and is the coefficient over √(3kT/m), with the density-of-states mass. It leaves out capture through excited or hydrogen-like states, other vibrations, Auger capture and light, so a real one can be far larger. The carrier is taken to be in its band, though many oxides trap holes by themselves. A host's atom between the sites, with an empty site beside it, has sometimes just swung aside by about 1 Å, with its bonds whole. A small v is a vacancy.", "notes_with_values_in_HSE06_unless_they_name_another_method": ["In this host HSE06 traps a hole with no defect, about 0.11 eV from its band's edge. So a defect binds one only by as much as its level is deeper than that.", "Some of these results are doubtful; see the notes after them."], "band_gap_eV": {"HSE06": 5.72, "DD-r²SCAN": 6.58, "HISS": 6.58, "r²SCAN": 4.59}, "level_above_valence_band_eV": {"HSE06": 4.48, "DD-r²SCAN": 5.02, "HISS": 5.18, "r²SCAN": 3.77}, "distance_between_the_minima_u½Å": {"HSE06": 2.13, "DD-r²SCAN": 2.27, "HISS": 2.23, "r²SCAN": 2.13}, "longest_move_of_an_atom_Å": {"HSE06": 0.19, "DD-r²SCAN": 0.21, "HISS": 0.21, "r²SCAN": 0.19}, "part_of_each_relaxation_energy_from_ions_beyond_the_cell_eV": 0.28, "states": [{"charge": -2, "net_spin_μB": 1, "structure_in_HSE06": "One Sc lies on a 7-fold site of Hf, with 7 O at 2.01 to 2.40 Å. One Sn lies on a 7-fold site of Hf, with 7 O at 2.03 to 2.55 Å. Those two atoms are 3.80 Å apart.", "relaxation_energy_eV": {"HSE06": 1.18, "DD-r²SCAN": 1.23, "HISS": 1.29, "r²SCAN": 1.1}, "phonon_energy_meV": {"HSE06": 42, "DD-r²SCAN": 41, "HISS": 43, "r²SCAN": 39}, "Huang_Rhys_factor": {"HSE06": 25.0, "DD-r²SCAN": 27.0, "HISS": 27.0, "r²SCAN": 24.0}}, {"charge": -3, "net_spin_μB": 0, "structure_in_HSE06": "One Sc lies on a 7-fold site of Hf, with 7 O at 1.98 to 2.50 Å. One Sn lies on a 7-fold site of Hf, with 7 O at 2.10 to 2.65 Å. Those two atoms are 3.76 Å apart.", "relaxation_energy_eV": {"HSE06": 1.11, "DD-r²SCAN": 1.17, "HISS": 1.24, "r²SCAN": 0.98}, "phonon_energy_meV": {"HSE06": 40, "DD-r²SCAN": 38, "HISS": 40, "r²SCAN": 37}, "Huang_Rhys_factor": {"HSE06": 24.0, "DD-r²SCAN": 27.0, "HISS": 27.0, "r²SCAN": 22.0}}], "electron_capture": {"reaction": "Sc_Hf–Sn_Hf(-2) + e⁻ → Sc_Hf–Sn_Hf(-3)", "centre": "repulsive", "energy_released_eV": {"HSE06": 1.24, "DD-r²SCAN": 1.56, "HISS": 1.39, "r²SCAN": 0.82}, "barrier_on_the_curves_eV": {"HSE06": 0.0, "DD-r²SCAN": 0.04, "HISS": 0.01, "r²SCAN": 0.01}, "Marcus's_barrier_eV": {"HSE06": 0.0, "DD-r²SCAN": 0.03, "HISS": 0.0, "r²SCAN": 0.01}, "emitted_light_eV": {"HSE06": 0.13, "DD-r²SCAN": 0.39, "HISS": 0.16}, "absorbed_light_that_frees_the_carrier_eV": {"HSE06": 2.42, "DD-r²SCAN": 2.79, "HISS": 2.68, "r²SCAN": 1.92}, "direct_multiphonon_cross_section_at_300_K_cm²": {"HSE06": 3.7e-18, "DD-r²SCAN": 1.8e-18, "HISS": 3.8e-18, "r²SCAN": 3.1e-18}, "its_range_among_the_hybrids_in_decades": 0.3, "in_HSE06": {"coupling_eV_per_u½Å": 0.045, "coupling_taken_at": "Sc_Hf–Sn_Hf(-3)", "Sommerfeld_factor_at_300_K": 0.00016, "coefficient_at_300_K_cm³_per_s": 3.5e-11, "cross_section_cm²": {"150 K": 2.8e-19, "450 K": 1.2e-17}, "its_activation_energy_near_300_K_eV": 0.08}}, "hole_capture": {"reaction": "Sc_Hf–Sn_Hf(-3) + h⁺ → Sc_Hf–Sn_Hf(-2)", "centre": "attractive", "energy_released_eV": {"HSE06": 4.48, "DD-r²SCAN": 5.02, "HISS": 5.18, "r²SCAN": 3.77}, "barrier_on_the_curves_eV": {"HSE06": "over 2.5", "DD-r²SCAN": "over 2.5", "HISS": "over 2.5"}, "Marcus's_barrier_eV": {"HSE06": 2.44, "DD-r²SCAN": "over 2.5", "HISS": "over 2.5", "r²SCAN": 1.79}, "emitted_light_eV": {"HSE06": 3.3, "DD-r²SCAN": 3.79, "HISS": 3.89, "r²SCAN": 2.67}, "its_width_at_0_K_eV": {"HSE06": 0.57, "DD-r²SCAN": 0.57, "HISS": 0.59, "r²SCAN": 0.55}, "absorbed_light_that_frees_the_carrier_eV": {"HSE06": 5.59, "DD-r²SCAN": 6.19, "HISS": 6.42}, "doubts_on_the_cross_section": "In HSE06 the capture releases over three times its relaxation energy, where one vibration gives far too little, and other routes usually take over. An attractive centre often captures much faster through its hydrogen-like states.", "direct_multiphonon_cross_section_at_300_K_cm²": {"HSE06": "under 1e-24", "DD-r²SCAN": "under 1e-24", "HISS": "under 1e-24", "r²SCAN": "under 1e-24"}, "in_HSE06": {"coupling_eV_per_u½Å": 0.0043, "coupling_taken_at": "Sc_Hf–Sn_Hf(-2)", "Sommerfeld_factor_at_300_K": 45.0}}, "agreement_between_methods": {"the_level_lies": {"in the gap's upper half": "HSE06, DD-r²SCAN, HISS and r²SCAN"}, "the_lower_barrier_on_the_curves_is": {"the electron's": "HSE06, DD-r²SCAN, HISS and r²SCAN"}, "the_electron's_capture_is": {"inverted": "HSE06, DD-r²SCAN and HISS", "not inverted": "r²SCAN"}, "the_hole's_capture_is": {"inverted": "HSE06, DD-r²SCAN, HISS and r²SCAN"}, "range_of_λ_among_the_hybrids_as_percent_of_its_mean": 10}, "atoms_in_HSE06": {"orbital_that_takes_the_carrier": "By Löwdin's projections at x = 0.5 and one k-point, which can make like atoms differ, it has 51% on Sn1 (mostly s), 6% on O9 (mostly p) and 6% on O1 (mostly p), and 3% on the half of the atoms that is furthest from the defect.", "bonds_and_near_distances_that_change_most_Å_from_-2_to_-3": ["O12–Sn1 2.412 → 2.616", "O10–Sn1 2.365 → 2.559", "O9–Sn1 2.309 → 2.487", "O13–Sn1 2.549 → 2.650", "O11–Sc1 2.396 → 2.496", "O4–Sn1 2.147 → 2.243"], "columns": "atom | place at x = 0, in Å from the defect's middle | move to x = 1, in Å | moments at x = 0 and 1, in μB | Bader charges likewise", "nearest_atoms": ["Sc1 | 1.38 -1.29 -0.26 | 0.01 -0.01 -0.01 | 0.01 0.00 | 2.17 2.16", "Sn1 | -1.38 1.29 0.26 | 0.06 -0.02 -0.04 | 0.41 0.00 | 2.08 1.53", "O1 | 0.35 0.26 0.53 | 0.17 0.03 0.00 | 0.06 0.00 | -1.35 -1.36", "O2 | -0.37 -2.34 -0.52 | -0.02 0.02 0.01 | 0.00 0.00 | -1.36 -1.37", "O3 | -0.34 2.92 -0.53 | 0.02 0.10 0.00 | 0.06 0.00 | -1.35 -1.36", "O4 | -0.74 2.01 2.17 | 0.03 0.01 0.07 | 0.04 0.00 | -1.36 -1.36", "O5 | 0.63 -0.59 -2.15 | -0.01 -0.01 -0.01 | 0.00 0.00 | -1.36 -1.36", "O6 | 2.06 -2.74 1.21 | 0.00 0.01 0.00 | 0.00 0.00 | -1.41 -1.42", "O7 | 2.98 -0.12 -1.23 | 0.00 0.00 0.00 | 0.00 0.00 | -1.42 -1.42", "O8 | 2.50 -2.84 -1.44 | 0.00 -0.01 0.00 | 0.00 0.00 | -1.41 -1.41", "O9 | -2.23 -0.20 -1.29 | -0.10 -0.11 -0.12 | 0.08 0.00 | -1.39 -1.39", "O10 | -2.67 -0.29 1.46 | -0.12 -0.09 0.05 | 0.05 0.00 | -1.39 -1.39", "O11 | 2.61 -0.18 1.47 | 0.09 0.01 0.05 | 0.01 0.00 | -1.40 -1.40", "O12 | -3.17 2.53 1.28 | -0.09 0.07 0.07 | 0.05 0.00 | -1.40 -1.40", "O13 | -2.73 2.48 -1.54 | -0.04 0.05 -0.06 | 0.04 0.00 | -1.39 -1.40"]}, "curves_in_HSE06": {"columns": "x | Q in u½Å | the cell's energy in eV above its own minimum, of Sc_Hf–Sn_Hf(-2) | of Sc_Hf–Sn_Hf(-3). Brackets mark a point that the curve leaves out, as one charge's electrons are changing their state there or before it, and a dash one that wasn't obtained.", "points": ["-2.19 | -4.66 | 3.646 | –", "-1.29 | -2.75 | 1.263 | (2.942)", "-0.80 | -1.71 | 0.577 | (2.231)", "-0.39 | -0.83 | 0.141 | 1.495", "0.00 | 0.00 | 0.000 | 0.824", "0.25 | 0.53 | 0.058 | 0.473", "0.50 | 1.06 | 0.231 | 0.212", "0.75 | 1.59 | 0.511 | 0.053", "1.00 | 2.13 | 0.891 | 0.000", "1.41 | 2.99 | 1.702 | 0.138", "1.85 | 3.93 | 2.829 | 0.591", "2.32 | 4.93 | 4.244 | 1.385", "2.84 | 6.03 | 5.972 | 2.580"]}, "host_crystal": {"primitive_cell_Å": ["5.1136 0.0000 -0.0068", "0.0000 5.1816 0.0000", "-0.8647 0.0000 5.2237"], "supercell_matrix": [[-1, 2, -1], [1, 2, 1], [2, -1, -1]], "nearest_image_Å": 12.4, "means_over_directions_in_r²SCAN": {"optical_permittivity": 4.55, "static_permittivity": 17.6, "mean_longitudinal_optical_phonon_meV": 83}, "masses_of_one_band_and_valley_in_HSE06": {"electron": {"density_of_states": 1.6, "harmonic_mean": 1.3}, "hole": {"density_of_states": 3.1, "harmonic_mean": 2.7}}}, "notes_on_the_results": {"notes_with_values_in_HSE06_unless_they_name_another_method": ["Sc_Hf–Sn_Hf(-2) is never the lowest charge (a negative U), by at least 0.23 eV: -1 and -3 are equal at 4.71 eV from the valence band's edge.", "In the search for starts this pair at -2 and -3 lay above its separated parts at every Fermi level, so there it isn't bound, and would last only while they can't move."]}, "run_times": ["HSE06 relaxation and search for lower electronic states in our DFT code, 3 runs (144 atoms): 31 to 40 s each on one H100.", "HSE06 in our DFT code: both charges' relaxations, the points of both curves, and the searches for lower electronic states (144 atoms): 223 s on one H100.", "HSE06 relaxation of the perfect supercell, and band edges in the primitive cell, in our DFT code (144 atoms): 19 s on one H200.", "HSE06 electron–phonon couplings with the band edges in our DFT code (144 atoms): 157 s on one H100.", "DD-r²SCAN in our DFT code: both charges' relaxations, the points of both curves, and the searches for lower electronic states (144 atoms): 282 s on one H100.", "DD-r²SCAN relaxation of the perfect supercell, and band edges in the primitive cell, in our DFT code (144 atoms): 17 s on one H200.", "HISS in our DFT code: both charges' relaxations, the points of both curves, and the searches for lower electronic states (144 atoms): 324 s on one H100.", "HISS relaxation of the perfect supercell, and band edges in the primitive cell, in our DFT code (144 atoms): 49 s on one H200.", "r²SCAN in our DFT code: both charges' relaxations, the points of both curves, and the searches for lower electronic states (144 atoms): 1,161 s on 32 vCPUs (Intel Xeon 6975P-C).", "r²SCAN relaxation of the perfect supercell, and band edges in the primitive cell, in our DFT code (144 atoms): 20 s on 32 vCPUs (AMD EPYC)."]}